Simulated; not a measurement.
{"formula": "Y8C3OS4", "space_group": "R-3m", "property": "electric field gradients and quadrupole couplings", "method": {"name": "r²SCAN", "program": "dft", "known_error": "In our tests on 74 crystals, 83 quadrupole couplings of various elements lay typically 10% from the measured ones, and within 25% four times in five, though small ones can be far off."}, "notes": ["The gradients are for atoms at rest. Vzz is the tensor's principal value of largest size. A coupling is the size of eQVzz/h, for the isotope's tabulated quadrupole moment Q (Stone, IAEA, INDC(NDS)-0833, 2021). A site's number counts its element's sites in the structure's order.", "At Y1, Y2, C, S1 and S2, a coarser mesh of k-points may change the gradient by up to a quarter, or by 0.04 × 10²¹ V/m² where it is small."], "caution": "Some of these results are doubtful; see the notes after them.", "structure": {"cell": {"a": 7.378, "c": 18.87}, "sites": [["Y", "6c", 0, 0, 0.2383], ["Y", "18h", 0.1635, 0.8365, 0.0956], ["C", "9d", 0.5, 0, 0.5], ["O", "3b", 0, 0, 0.5], ["S", "3a", 0, 0, 0], ["S", "9e", 0.5, 0, 0]], "relaxed_in": "r²SCAN", "starting_structure": "a calculated one from the Alexandria database"}, "values": {"sites": {"Y1": {"Vzz_1e21_V_per_m2": 0.76, "asymmetry": 0.0}, "Y2": {"Vzz_1e21_V_per_m2": 8.29, "asymmetry": 0.18}, "C": {"Vzz_1e21_V_per_m2": -0.33, "asymmetry": 0.45}, "O": {"Vzz_1e21_V_per_m2": -0.02}, "S1": {"Vzz_1e21_V_per_m2": 1.13, "asymmetry": 0.0, "isotope": "33S", "quadrupole_coupling_size_MHz": 1.9, "highest_NQR_line_MHz": 0.952}, "S2": {"Vzz_1e21_V_per_m2": 1.86, "asymmetry": 0.44, "isotope": "33S", "quadrupole_coupling_size_MHz": 3.13, "highest_NQR_line_MHz": 1.61}}}, "ground_state": {"method": "r²SCAN", "program": "dft", "energy_above_hull_meV_per_atom": 11, "magnetic_order": "none"}, "notes_on_the_results": {"notes": ["At O, a coarser mesh of k-points changes the gradient by 36%.", "By Löwdin's projections, O's p orbital along the axis of Vzz holds 1.68 electrons, and the two across it 1.67 each on average. These counts move charge from anions to cations, so they compare only between sites with like neighbours, and to about 0.03 electron. In our tests an imbalance of under 0.2 electron followed the gradient poorly.", "At O the asymmetry comes out as 0.00, with Vzz along c, and 17O's coupling and highest NQR line as 0.012 and 0.004 MHz. Only Vzz is given as a value, and it shows only that the gradient is near zero, since in a metal so small a one may be mostly the k-mesh's noise."]}, "run_times": {"this_property": ["r²SCAN single point with electric field gradients, 2 runs (16 atoms): 10 s (7×7×7 k-mesh) and 11 s (9×9×9 k-mesh) on 16 vCPUs (AMD EPYC).", "r²SCAN single point (16 atoms, 9×9×9 k-mesh): 15 s on 16 vCPUs (AMD EPYC).", "Together these used 9.6 vCPU-minutes."]}}